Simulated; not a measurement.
{"formula": "CuAg4Au4", "space_group": "I4/mmm", "property": "optical response and colour of a metal", "method": {"name": "r²SCAN", "program": "dft", "known_error": "In our tests on 21 metals, its reflectance near 633 nm missed the measured one by 4 percentage points in the median, but by 19 to 28 in copper, TiN and AuAl₂, and in an earlier test by 38 in VN."}, "notes": ["The spectrum is that of independent particles, without local fields or spin–orbit coupling. The free electrons' damping isn't calculated, but taken as 0.1 eV. The transitions between bands are smeared by 0.1 eV, and their lifetimes, which would smooth peaks and dips, are left out.", "A reflectance is a flat surface's at normal incidence, and the colour is that of its mirror reflection in daylight. They and ε are means over polarisations. The film is free-standing and has that mean ε, and the sunlight is AM1.5G. The sphere is far smaller than the wavelength, and a value for a range is a mean over photon energy.", "r²SCAN puts the filled d bands of Ag and Au too high, so any transitions from them begin too low, in a true metal by some tenths of an eV.", "The lowest plasmon is taken as the first energy at which ε₁ rises through zero with an ε₂ under 2, or under 5 if that zero is sharp."], "values": {"unscreened_plasma_energy_of_free_electrons_eV": 7.68, "least_unscreened_plasma_energy_over_polarisations_eV": 7.35, "polarisation_of_plasmon_and_onset": "none, as they are those of the mean ε", "lowest_plasmon_eV": null, "interband_onset_eV": null, "reflectance_percent": {"450 nm": 49, "550 nm": 75, "633 nm": 91, "650 nm": 92}, "permittivity_at_633_nm": {"ε1": -14, "ε2": 2.6}, "interband_ε2": {"0.5 eV": 58, "0.75 eV": 33, "1 eV": 12, "1.25 eV": 5.6, "1.5 eV": 3.2, "2 eV": 1.9, "3 eV": 5.1, "5 eV": 4.5}, "plasmonic_quality_−ε1/ε2_at_633_nm": 5.2, "colour_CIELAB": {"L*": 90, "a*": 3, "b*": 24, "C*": 24}, "sunlight_absorbed_by_an_opaque_piece_percent": 17, "daylight_through_a_10_nm_film_percent": 57, "width_of_hyperbolic_range_eV": 0.0, "absorption_of_a_small_sphere_in_water_um2_per_um3": {"400 to 700 nm": 38, "700 to 1350 nm": 0.85}, "mean_interband_ε2_from_800_to_2500_nm": 19}, "structure": {"cell": {"a": 8.65, "c": 4.039}, "sites": [["Cu", "2a", 0, 0, 0], ["Ag", "8i", 0.3309, 0, 0], ["Au", "8h", 0.3372, 0.3372, 0]], "relaxed_in": "r²SCAN", "starting_structure": "a calculated one from the Alexandria database"}, "ground_state": {"method": "r²SCAN", "program": "dft", "energy_above_hull_meV_per_atom": 30, "magnetic_order": "none"}, "notes_on_the_results": {"notes": ["The free electrons' plasma energy is 7.68 eV (7.8 across c and 7.3 along c). The mean ε₁ first rises through zero at 6.36 eV, but with an ε₂ of 3.2 that is too damped to count as a plasmon. With such a loss a zero counts only if its width is under a fifth of its energy, and this one's width is more than that energy. The mean ε has no plasmon up to 22 eV.", "Up to 8 eV, the mean ε₂ of the transitions between bands has a local peak of 6.7 at 3.6 eV. It is already over 1 at 0.3 eV, the lowest energy that is looked at, so no onset is given.", "At 633 nm, depending on the polarisation, it reflects 92% across c and 88% along c, a contrast of 4 points.", "Between 0.5 and 5 eV, a small sphere of it in water absorbs with its most prominent peak at 2.70 eV, where its cross-section for each volume is 62 μm² per μm³ and ε is −3.3 + 4.7i for the polarisation that absorbs most. By 5 eV that cross-section has risen further, to 89. The sphere's plasmon needs ε₁ near −3.5 and a small ε₂.", "From 6.30 eV to 6.37 eV, ε₁ is negative for one polarisation and positive for another. But to count as hyperbolic it has to be larger in size than ε₂ in both, and no such range is 0.05 eV wide. Within that stretch it comes nearest at 6.35 eV, where ε is −0.03 + 3.2i across c and 0.03 + 3.3i along c."]}, "run_times": {"this_property": ["r²SCAN single point with independent-particle optics (9 atoms, 375 k-points, 133 bands, k·p interpolation between the k-points): 80 s on 4 vCPUs (AMD EPYC)."]}}